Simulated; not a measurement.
{"formula": "Ag2CdSiSeS3", "space_group": "Cm", "property": "vacancy", "of": {"defect": "Se vacancy", "charge": 0}, "method": {"name": "r²SCAN supercell, relaxed in a fixed cell", "program": "dft", "known_error": "In 25 pure metals the vacancy's energy was 0.3 eV from the measured one on average and up to 1.1 eV off, and five vacancies other than O's in compounds with a gap were 0.2 to 1.1 eV too low; no alloy or metallic compound was checked, and of magnetic compounds only two oxides, whose O vacancies were 0.3 and 0.9 eV too high."}, "notes": ["It is in a supercell of 64 atoms that repeats every 11.2 Å.", "In the compound the chemical potential of Se is at most its element's, and wherever it is lower, the vacancy costs less by as much.", "Only the neutral defect was calculated, though in a crystal with a gap a charged one may cost less.", "The remaining notes are on the crystal's structure and ground state.", "r²SCAN puts Cu's and Ag's filled d levels too high, so such a compound's gap is typically 0.6 to 1.1 eV too narrow, and can close."], "values": {"formation_energy_with_its_atom_put_in_its_element_eV": 2.28, "the_same_with_no_atom_moved_eV": 3.43, "element_as": "trigonal Se (space group P3_121)", "change_of_net_moment_muB": 0.0}, "structure": {"cell": {"a": 8.005, "b": 7.876, "c": 7.055, "beta": 124.02}, "sites": [["Ag", "4b", 0, 0.2284, 0], ["Cd", "2a", 0.4811, 0, 0.4862], ["Si", "2a", 0.9773, 0, 0.4823], ["Se", "2a", 0.321, 0, 0.7285], ["S", "2a", 0.8676, 0, 0.6972], ["S", "4b", 0.3756, 0.2827, 0.2621]], "relaxed_in": "r²SCAN", "starting_structure": "a calculated one from the Open Quantum Materials Database"}, "ground_state": {"method": "r²SCAN", "program": "dft", "energy_above_hull_meV_per_atom": 25, "magnetic_order": "none"}, "notes_on_the_results": {"notes": ["Relaxing moves the nearest atoms: 1 Si by 0.11 Å inwards; 1 Cd by 0.09 Å inwards; 2 Ag by 0.86 to 1.56 Å inwards. The distances that shorten by 0.4 Å or more, to under 3.6 Å, are 1 Ag–Ag from 4.28 to 2.75 Å, 1 Ag–Si from 4.28 to 2.51 Å, 1 Ag–Cd from 4.14 to 2.88 Å, 1 Ag–Cd from 4.14 to 3.14 Å, 1 Ag–S from 4.81 to 3.42 Å and 1 Ag–Si from 4.28 to 3.56 Å.", "The crystal's gap in r²SCAN is 1.22 eV, and the vacancy leaves no level deep in it, and no free electrons or holes. Its empty levels lie down to about 0.2 eV under the conduction band, and its filled levels lie in the valence band or near it, so any electrons that it frees lie that low, which doesn't rule out a deep donor.", "A learned potential (PET-OMat) gave DFT its first guess. It also pushed the atoms around this vacancy to look for other minima, and the lowest that it reached in that way led DFT to the form that counts. Such a search can miss a still lower one. Also relaxed: the same site from its first guess, 0.26 eV higher (its largest move is Cd's 1.20 Å and its shortest new contact is Cd–Si at 2.63 Å)."]}, "run_times": {"this_property": ["The learned potential PET-OMat, relaxations of a supercell with a vacancy (63 atoms, 1 defect position): 54 s on 16 vCPUs (AMD EPYC).", "r²SCAN relaxation in a fixed cell, 4 runs (9 k-points): from 47 s (64 atoms, 5 steps) to 84 s (63 atoms, 10 steps) on 16 vCPUs (AMD EPYC), summing to 3.9 min.", "r²SCAN single point, 8 runs (63 atoms): from 25 s (9 k-points) to 63 s (9 k-points, spin-polarised) on 16 vCPUs (AMD EPYC), summing to 6.0 min.", "r²SCAN single point, 2 runs (8 atoms): 6 s (72 k-points) and 14 s (96 k-points) on 4 vCPUs (AMD EPYC).", "Together these used 2.9 vCPU-hours.", "Its runs, timed or not, include those on the perfect crystal, but not any shared ones behind its element's energy."]}}